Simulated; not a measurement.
{"formula": "Ba2SnO4", "space_group": "I4/mmm", "property": "point defect", "of": {"defect": "interstitial Sn"}, "method": {"name": "r²SCAN supercell at one k-point, searched from several starting structures in PBEsol, relaxed in VASP, given its energies by single points in our DFT code, corrected for its size, and set against HSE06's band edges", "program": "VASP 6.6.1 for the supercells' structures, with our DFT code for their energies, our DFT code for the band edges and the permittivity, and pydefect 0.10.1 for the correction", "known_error": "This sort of defect wasn't checked systematically, but donors' levels deeper than 0.1 eV were 0.4 eV from measured ones on average, and anion vacancies' 0.6 eV; formation energies were 0.5 eV off for Schottky and Frenkel pairs, nearly all in halides, and a like calculation of neutral oxygen vacancies was 0.8 eV off. All those tests but the oxygen vacancies' had VASP's energies for the supercells, and not our DFT code's. The cells weren't relaxed again in our DFT code, which would usually change the energies only slightly."}, "notes": ["Charges from +4 to −2 were calculated, in a supercell of 63 atoms whose images lie 11.1 Å apart. There, at one k-point, VASP relaxed 26 defect structures with PBEsol, and then, with r²SCAN, the best at each charge that the defect held. A relaxation stops, often at its first step in the second functional, once it is predicted to gain under 4 meV more in the first or 8 meV in the second, and that gain is counted. One that runs out of steps may have up to 50 meV left. The size correction (after Kumagai and Oba) uses a static permittivity of 12.9 to 19.6 by axis.", "The remaining notes are on the crystal's structure and ground state.", "The gap in r²SCAN is typically 20 to 30% too narrow, by our tests."], "caution": "Some of these results are doubtful; see the notes after them.", "values": {"host_band_gap_eV": 4.37, "stable_charges": null, "transition_levels": [{"charges": "+4/+2", "above_valence_band_eV": 1.9, "below_conduction_band_eV": 2.47}, {"charges": "+2/0", "above_valence_band_eV": null, "below_conduction_band_eV": null}, {"charges": "0/-1", "above_valence_band_eV": null, "below_conduction_band_eV": null}, {"charges": "-1/-2", "above_valence_band_eV": 3.98, "below_conduction_band_eV": 0.39}], "formation_energy_with_fermi_level_at_valence_band_top_eV": {"+4": -3.94, "+3": -1.42, "+2": -0.13, "0": null, "-1": 9.86, "-2": 13.84}, "formation_energy_with_fermi_level_in_mid_gap_eV": 4.24, "growth_for_these_energies": {"favours_the_defect": "most", "chemical_potentials_from_elements_at_0_K_eV": {"Sn": 0.0}, "in_equilibrium_with": ["elemental Sn"]}, "opposite_growth": {"chemical_potentials_from_elements_at_0_K_eV": {"Sn": -5.04}, "in_equilibrium_with": ["O₂ gas at 1000 K and 1 bar", "solid BaO from the Materials Project"], "adds_to_formation_energy_eV": 5.04}, "unpaired_electrons": {"+4": 0, "+2": 0, "0": 0, "-1": 1, "-2": 0}}, "structure": {"cell": {"a": 4.159, "c": 13.311}, "sites": [["Ba", "4e", 0, 0, 0.3538], ["Sn", "2a", 0, 0, 0], ["O", "4c", 0, 0.5, 0], ["O", "4e", 0, 0, 0.1552]], "relaxed_in": "r²SCAN", "starting_structure": "a measured one from the Crystallography Open Database"}, "ground_state": {"method": "r²SCAN", "program": "our DFT code", "energy_above_hull_meV_per_atom": 0, "magnetic_order": "none"}, "notes_on_the_results": {"notes": ["Aligned by the mean electrostatic potential, HSE06's valence-band top lies 0.77 eV below r²SCAN's, and its conduction-band bottom 0.16 eV above r²SCAN's, whose gap is 3.44 eV with the supercell's settings. These values leave out spin–orbit coupling, which hardly changes the ground state's gap. Unless it is said below, a deep level stays put while those edges move, so its depth changes by that edge's shift.", "The formation energies and levels are from single points in our DFT code with r²SCAN, at the same k-point, on the structures that VASP relaxed: the perfect cell's and the defect's at charges of +4, +3, +2, 0, −1 and −2. The elements' energies are our DFT code's too, as the chemical potentials are. The structures, the spins, the orbitals that decide which states count and the relaxation that follows a capture are VASP's. So are r²SCAN's own gap and band edges above. Any other structure's energy is VASP's, plus the two codes' difference at the nearest of those charges.", "The level (+4/+2) takes more than one electron at once (negative U), and there the charge +3 lies 0.61 eV higher.", "At a charge of +2, it has 3 O at 2.10 to 2.17 Å, and one Ba atom has moved 2.0 Å away from it. At a charge of +4, it has 5 O at 2.05 to 2.26 Å. At a charge of −1, with one unpaired electron and 52% of the atoms' spin on one Sn, it has 1 O at 2.00 Å, and one O atom has moved 1.9 Å away from it. At a charge of −2, it has 1 O at 2.05 Å, and one O atom has moved 2.1 Å away from it.", "At a charge of 0 it or the atoms near it can rearrange, but the best such structure that was found misses being stable by 0.25 eV where it comes nearest: it has 2 O at 1.97 to 2.38 Å, and one O atom has moved 1.8 Å away from it.", "The following capture's numbers are only for information, and aren't settled, since the energy of one of its two charges isn't. At a charge of −1 the defect can capture a hole from the valence-band top, which frees 3.08 eV. The atoms then move, by 8.2 amu^½ Å in mass-weighted distance, and give 0.90 eV to phonons, so the emission peaks at 2.18 eV. Of that relaxation, 0.35 eV is the correction for the cell's size, mostly for the ions' polarisation beyond it. The motion and its forces are only those within the cell. By the forces that set off that motion, the phonons' mean energy is 37 meV, and so the Huang–Rhys factor is 24. That makes the band 0.43 eV wide at half its height in the cold, and 0.55 eV at 300 K. The two states' parabolas cross 1.3 eV up, which is the classical barrier to capture without light. Any error in HSE06's gap passes into these energies. This capture is at the level (0/−1), 3.08 eV above the valence-band top and 1.29 eV below the conduction-band bottom. That isn't among the levels above, since the state at a charge of 0 misses being stable by 0.25 eV where it comes nearest. In that state, it has 2 O at 1.97 to 2.38 Å, and one O atom has moved 1.8 Å away from it.", "The closed shell at a charge of 0 came out unstable beside a stable open one, from whose structure it wasn't started. So a lower form or spin of it may have been missed, and its energy and levels aren't settled.", "These numbers aren't settled, and are only for information. The charges that came out stable are +4, +2, −1 and −2. With the Fermi level at the valence-band top, the formation energy came out at 6.78 eV at a charge of 0. Counted from the valence-band top, the runs put the level (+2/−1) at 3.33 eV.", "O₂ is taken as no richer than at 1000 K and 1 bar, and all else is at 0 K. With the Fermi level less than 0.98 eV above the valence-band top its energy is below zero, so it would form until it had pushed the Fermi level back.", "The size correction reaches 2.7 eV, so the energy at a charge of +4 and +3 is less sure. Each charge's spin was chosen in PBEsol, at a k-point that splits degenerate levels, so a higher one may be the true one. Only a few of its possible places were calculated, so a lower one may have been missed. At a charge of +2 and −2 it has pushed one Ba so far that it may have taken that atom's site, and left that atom as the interstitial. The two may then cost less apart. Only the nearest neighbours are listed, so longer bonds may be left out. HSE06 often makes so wide a gap too narrow, by a few tenths of an eV or, in the widest, by over 2 eV, so levels may lie further from one edge or both than is given, and one just inside the true gap may be missed. The edges' error also passes into the formation energies of charged states, and of those with a shallow or localised carrier."]}, "run_times": {"this_property": ["Our DFT code, r²SCAN single point, 9 runs: from 4 s (7 atoms, 72 k-points) to 3.0 min (64 atoms, 1 k-point, spin-polarised, charged cell) on 4 vCPUs (Intel Xeon), summing to 14 min.", "Our DFT code, HSE06 single point with band energies (7 atoms, 75 k-points, bands at 4 k-points): 42 s on 16 vCPUs (Intel Xeon).", "Our DFT code, r²SCAN single point with band energies (7 atoms, 147 k-points, bands at 4 k-points): 4 s on 4 vCPUs (Intel Xeon).", "Our DFT code, r²SCAN DFPT Γ-point phonons, permittivity and Born charges with their ground state (7 atoms, 72 k-points, 72-point k-mesh for the field's response in a reduced basis): 4.4 min on 4 vCPUs (Intel Xeon).", "pydefect, finite-size charge corrections, 29 runs: 2 to 3 s each on 4 vCPUs (AMD EPYC), summing to 72 s.", "Its runs, timed or not, include those on the perfect crystal, and any on an element, but not those behind its hull of competing phases."]}}